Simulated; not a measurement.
{"formula": "Tl3Mn2CrF9", "space_group": "C2/m", "property": "band gap", "method": {"name": "HSE06, without phonons or spin–orbit coupling, but for the values that name the coupling", "program": "dft", "known_error": "In our tests on 44 magnetic insulators of 3d metals, HSE06 missed the measured gap, mostly an edge of absorption, by 0.7 eV on average, and was usually too wide."}, "notes": ["Whether the gap is direct is judged in the zone of the magnetic cell, which is twice as large as the crystal's primitive cell and folds its bands.", "Excitations within a partly filled d shell can absorb light far below this gap.", "That is with the moments along c, and is only an estimate, since a magnet's band edges may be other states in the two methods.", "The remaining notes are on the crystal's structure and ground state.", "r²SCAN+U can choose the wrong magnetic order, or give one to a crystal that really has none.", "With a U, an order of the d orbitals can distort a crystal far more than it really does."], "caution": "The crystal's structure or ground state is in some doubt; see the notes after the results.", "values": {"band_gap_eV": 2.53, "gap_type": "indirect", "least_direct_gap_eV": 2.6, "band_gap_with_spin_orbit_eV": 2.38, "sizes_of_the_largest_moments_within_atomic_spheres_μB": {"Mn": 4.23, "Cr": 3.16}}, "structure": {"cell": {"a": 10.587, "b": 5.891, "c": 7.36, "beta": 92.92}, "sites": [["Tl", "2a", 0, 0, 0], ["Tl", "4i", 0.3277, 0, 0.6646], ["Mn", "4i", 0.3386, 0, 0.1656], ["Cr", "2c", 0, 0, 0.5], ["F", "2b", 0, 0.5, 0], ["F", "4e", 0.25, 0.25, 0], ["F", "4i", 0.1856, 0, 0.3321], ["F", "8j", 0.0734, 0.2413, 0.666]], "relaxed_in": "r²SCAN+U (U = 1.7 eV on Mn and 1 eV on Cr)", "starting_structure": "a calculated one from the Alexandria database"}, "ground_state": {"method": "r²SCAN+U", "program": "dft", "energy_above_hull_meV_per_atom": 20, "band_gap_eV": 1.27, "band_gap_with_spin_orbit_eV": 1.12, "magnetic_order": "antiferromagnetic"}, "notes_on_the_results": {"notes": ["The gap with spin–orbit coupling is HSE06's, less the 0.15 eV that the coupling takes from the gap in r²SCAN+U on this structure.", "The remaining notes are on the crystal's structure and ground state.", "The crystal's relaxation began in space group P-3m1 with 15 atoms in the primitive cell, and didn't keep that symmetry.", "The ground state's band edges weren't searched for again with spin–orbit coupling, so its gap with that may be too wide."]}, "run_times": {"this_property": ["HSE06 single point with band energies (30 atoms, 18 k-points, bands at 6 k-points, spin-polarised): 81 s on 16 vCPUs (Intel Xeon)."]}}